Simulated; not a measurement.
{"title": "The residual resistivity of Mo (bcc) with Pd on sites of Mo, 3.0 for each 100 of all its sites", "composition, at.%": {"Mo": 97.0, "Pd": 3.0}, "the perfect crystal": "Mo (bcc), Im-3m (229)", "series": ["The residual resistivity of Mo (bcc) with Pd on sites of Mo", "The residual resistivity of Mo (bcc) with defects, about 3 for each 100 of all the crystal's sites", "The residual resistivity of metals with Pd on sites of the host, about 3 for each 100 of all the crystal's sites"], "method": "The Kubo–Greenwood formula, summed by our own script on the levels and velocities of plane-wave PAW DFT in VASP 6.6.1, in r²SCAN, PBEsol and LDA, all on structures that PBEsol relaxed at 400 eV on 2×2×2 k-points. Each method has one self-consistent run on each cell, on 8 other inequivalent k-points, at 400 eV, with a Gaussian smearing of 0.1 eV and the PBE PAW datasets Mo and Pd. These cells have no spin, since PBEsol, begun with parallel moments, had kept none over 0.15 μB by the end of its relaxation, though its iterations can lose weak ones. A periodic cell conducts perfectly by itself, so each one's conductivity, as a mean over directions, was summed with an added scattering rate η of 0.1 to 0.5 eV (a Lorentzian's half width), and fitted to 1/(ρ + aη) + cη. The result is the cells' mean ρ, and the extrapolation is our own. The atoms are at rest, so it leaves out phonons, as well as grain boundaries, surfaces, spin–orbit coupling and localisation beyond the cell.", "structures found by": "Three supercells of different shapes each had 200 Mo sites. In each, 6 random Mo atoms were replaced by Pd. Each cell was shaken and relaxed on the learned potential PET-MAD, and PBEsol then relaxed its atoms and its cell. The disorder is frozen in, and wasn't annealed. We didn't calculate whether the crystal would hold so much, or would hold it in this form, so a real film may instead have other defects, clusters or a second phase.", "our tests": "We compared about 680 of our results with about 3 defects for each 100 sites, in PBEsol, with the dilute limit by another method and program, which they needn't match exactly. In hosts with ample carriers, about 530 defects with no spin gave a median of 0.99 times that limit, with four fifths between 0.78 and 1.22 times, and all between 0.3 and 2.5. Another 70 weak scatterers, whose limit is under 5 µΩ·cm, gave 0.8 to 2.3 times, and 34 that were run with spin 0.2 to 1.9. In semimetals and other hosts with few carriers, 46 gave 0.1 to 3.3 times. That leaves out the cases that we call unresolved and ten whose guests lay in another place, and no larger amount was compared. The functionals share these errors, so their spread is no bound on them.", "lab check": "This method narrowly passed its lab check on crystals. r²SCAN (or PBEsol, for three with moments) was off by a factor of 1.32 on average, where our limit for passing is 1.35, against the measured residual resistivities of 21 crystals with 2 to 26% of vacancies or solutes. It gave 0.6 to 1.3 times the measured value, but 3.5 times for one nitride whose perfect crystal is unstable. It put in the right order all ten pairs that differ only in amount, and whose measured values differ by over 20%. None had interstitials or exchanged atoms, and none was of NiAl, TiN, Ru, Mo, Rh or Ir.", "results": {"r²SCAN": {"the residual resistivity, in µΩ·cm": 20.6, "the same from each cell alone, µΩ·cm": [21.0, 18.8, 21.9], "the same from η of 0.2 to 0.6 eV, µΩ·cm": 21.9, "the same for the perfect crystal, which should give zero, µΩ·cm": 0.1, "states at the Fermi level, per eV and atom": 0.58, "the perfect crystal's states there": 0.52}, "PBEsol": {"the residual resistivity, in µΩ·cm": 20.8, "the same from each cell alone, µΩ·cm": [21.2, 18.7, 22.5], "the same from η of 0.2 to 0.6 eV, µΩ·cm": 22.0, "the same for the perfect crystal, which should give zero, µΩ·cm": 0.1, "states at the Fermi level, per eV and atom": 0.63, "the perfect crystal's states there": 0.57}, "LDA": {"the residual resistivity, in µΩ·cm": 20.8, "the same from each cell alone, µΩ·cm": [21.5, 18.2, 22.6], "the same from η of 0.2 to 0.6 eV, µΩ·cm": 21.9, "the same for the perfect crystal, which should give zero, µΩ·cm": 0.1, "states at the Fermi level, per eV and atom": 0.63, "the perfect crystal's states there": 0.57}}, "the methods' range, as % of their mean": 1, "the resistivity over the number of defects for each 100 of all the sites, µΩ·cm": {"r²SCAN": 6.9, "PBEsol": 6.9, "LDA": 6.9}, "each element's rough share of the states at the Fermi level within the atoms' spheres, in r²SCAN, %": {"Mo": 96, "Pd": 4}, "the relaxed cells, in PBEsol": {"density, g/cm³": 10.5, "the perfect crystal's density, g/cm³": 10.5, "swelling over the perfect crystal with as many sites, % by volume (unsure by 0.5 points or more)": -0.2, "the largest principal strain of any cell against the perfect crystal, at equal volumes, % (unsure by up to 2 points)": 0.1, "rms move of the atoms from their sites, Å": 0.04, "shortest and typical distance from an atom of the first element to the nearest of the second, Å": {"Pd–Pd": [2.8, 5.29], "Pd–Mo": [2.69, 2.73], "Mo–Mo": [2.6, 2.68]}}, "the first cell": {"vectors, Å": [[-3.129, -6.245, -12.483], [3.13, -12.475, 6.234], [-14.045, -1.553, 4.668]], "atoms, Å": [["Mo", -9.4, -18.73, -3.11], ["Mo", -7.81, -17.19, -4.71], ["Mo", -6.25, -15.61, -6.24], ["Mo", -6.21, -18.7, -3.09], ["Mo", -4.69, -17.16, -4.69], ["Mo", -3.13, -15.6, -6.25], ["Mo", -1.56, -14.04, -7.81], ["Mo", -1.56, -17.16, -4.69], ["Mo", -14.05, -14.03, -4.69], ["Mo", -12.49, -12.47, -6.25], ["Mo", -14.05, -17.15, -1.58], ["Mo", -12.49, -15.6, -3.14], ["Mo", -10.93, -14.04, -4.7], ["Mo", -9.39, -12.52, -6.27], ["Mo", -7.8, -10.92, -7.75], ["Mo", -6.26, -9.37, -9.37], ["Mo", -4.71, -7.8, -10.92], ["Mo", -12.49, -18.71, -0.01], ["Mo", -10.96, -17.17, -1.6], ["Mo", -9.36, -15.61, -3.09], ["Mo", -7.81, -14.01, -4.69], ["Mo", -6.21, -12.52, -6.27], ["Mo", -4.68, -10.92, -7.8], ["Mo", -3.12, -9.36, -9.36], ["Mo", -7.77, -17.18, -1.6], ["Mo", -6.24, -15.6, -3.13], ["Mo", -4.68, -14.04, -4.69], ["Mo", -3.12, -12.48, -6.25], ["Mo", -1.57, -10.92, -7.82], ["Mo", -4.67, -17.15, -1.56], ["Mo", -3.13, -15.6, -3.13], ["Mo", -1.55, -14.04, -4.69], ["Mo", 0.0, -15.59, -3.13], ["Mo", -15.61, -9.36, -6.25], ["Mo", -14.08, -7.76, -7.79], ["Mo", -14.03, -10.91, -4.69], ["Mo", -12.48, -9.33, -6.3], ["Mo", -10.91, -7.76, -7.85], ["Mo", -14.05, -14.03, -1.58], ["Mo", -12.5, -12.47, -3.15], ["Mo", -10.88, -10.92, -4.69], ["Mo", -9.4, -9.32, -6.27], ["Mo", -7.8, -7.8, -7.81], ["Mo", -6.25, -6.25, -9.36], ["Mo", -12.44, -15.59, -0.02], ["Mo", -10.96, -14.01, -1.6], ["Mo", -9.39, -12.51, -3.1], ["Mo", -6.22, -9.33, -6.28], ["Mo", -4.68, -7.8, -7.81], ["Mo", -3.12, -6.24, -9.37], ["Mo", -10.95, -17.18, 1.57], ["Mo", -7.78, -14.02, -1.61], ["Mo", -6.21, -12.49, -3.11], ["Mo", -4.73, -10.92, -4.67], ["Mo", -3.12, -9.36, -6.25], ["Mo", -1.56, -7.8, -7.8], ["Mo", -7.77, -17.18, 1.57], ["Mo", -6.29, -15.6, -0.01], ["Mo", -4.67, -14.05, -1.56], ["Mo", -3.12, -12.48, -3.13], ["Mo", -1.58, -10.92, -4.69], ["Mo", -3.13, -15.6, 0.0], ["Mo", -1.55, -14.05, -1.58], ["Mo", -0.01, -12.48, -3.13], ["Mo", 0.01, -15.59, -0.01], ["Mo", -14.05, -7.8, -4.7], ["Mo", -12.48, -6.18, -6.24], ["Mo", -14.04, -10.92, -1.57], ["Mo", -12.49, -9.36, -3.15], ["Mo", -10.93, -7.8, -4.71], ["Mo", -9.36, -6.23, -6.24], ["Mo", -12.49, -12.47, -0.02], ["Mo", -10.92, -10.91, -1.57], ["Mo", -9.39, -9.33, -3.1], ["Mo", -7.81, -7.84, -4.69], ["Mo", -6.25, -6.24, -6.24], ["Mo", -4.69, -4.68, -7.8], ["Mo", -12.48, -15.58, 3.1], ["Mo", -10.96, -14.0, 1.57], ["Mo", -9.36, -12.52, -0.01], ["Mo", -7.81, -10.91, -1.63], ["Mo", -6.21, -9.34, -3.1], ["Mo", -4.68, -7.8, -4.69], ["Mo", -3.13, -6.24, -6.24], ["Mo", -9.36, -15.59, 3.05], ["Mo", -7.77, -14.0, 1.58], ["Mo", -6.27, -12.5, -0.04], ["Mo", -4.68, -10.92, -1.51], ["Mo", -3.12, -9.36, -3.13], ["Mo", -1.57, -7.81, -4.69], ["Mo", -6.23, -15.59, 3.12], ["Mo", -4.67, -13.98, 1.57], ["Mo", -3.09, -12.51, -0.04], ["Mo", -1.56, -10.92, -1.57], ["Mo", -14.04, -10.92, 1.54], ["Mo", -1.56, -14.04, 1.55], ["Mo", 0.01, -12.48, -0.01], ["Mo", 1.56, -14.03, 1.55], ["Mo", -15.62, -6.24, -3.13], ["Mo", -14.05, -7.8, -1.58], ["Mo", -12.49, -6.24, -3.11], ["Mo", -12.48, -9.36, -0.02], ["Mo", -10.94, -7.79, -1.57], ["Mo", -9.36, -6.24, -3.12], ["Mo", -7.8, -4.67, -4.69], ["Mo", -12.49, -12.44, 3.11], ["Mo", -10.91, -10.91, 1.54], ["Mo", -9.36, -9.39, -0.02], ["Mo", -7.81, -7.79, -1.57], ["Mo", -6.24, -6.24, -3.12], ["Mo", -4.68, -4.68, -4.68], ["Mo", -10.92, -14.03, 4.67], ["Mo", -9.36, -12.47, 3.11], ["Mo", -7.76, -10.91, 1.53], ["Mo", -6.27, -9.33, -0.03], ["Mo", -4.68, -7.79, -1.56], ["Mo", -3.13, -6.24, -3.12], ["Mo", -1.56, -4.68, -4.69], ["Mo", -9.36, -15.59, 6.2], ["Mo", -7.81, -14.04, 4.67], ["Mo", -6.26, -12.5, 3.15], ["Mo", -3.09, -9.33, -0.04], ["Mo", -1.55, -7.79, -1.57], ["Mo", -4.68, -14.04, 4.72], ["Mo", -3.09, -12.51, 3.15], ["Mo", -1.61, -10.92, 1.55], ["Mo", 0.0, -9.36, -0.01], ["Mo", -1.55, -14.04, 4.68], ["Mo", 0.01, -12.48, 3.12], ["Mo", 1.55, -10.92, 1.56], ["Mo", -14.05, -4.67, -1.57], ["Mo", -14.08, -7.82, 1.51], ["Mo", -12.5, -6.25, 0.03], ["Mo", -10.94, -4.68, -1.59], ["Mo", -12.49, -9.3, 3.1], ["Mo", -10.89, -7.82, 1.52], ["Mo", -9.36, -6.25, -0.01], ["Mo", -7.81, -4.68, -1.57], ["Mo", -6.25, -3.12, -3.12], ["Mo", -10.92, -10.91, 4.66], ["Mo", -9.37, -9.34, 3.1], ["Mo", -7.8, -7.78, 1.55], ["Mo", -6.23, -6.24, -0.01], ["Mo", -4.66, -4.69, -1.57], ["Mo", -3.13, -3.12, -3.12], ["Mo", -10.91, -14.03, 7.78], ["Mo", -9.37, -12.46, 6.22], ["Mo", -7.81, -10.9, 4.66], ["Mo", -6.27, -9.33, 3.15], ["Mo", -4.68, -7.85, 1.55], ["Mo", -3.12, -6.23, 0.0], ["Mo", -1.5, -4.68, -1.56], ["Mo", -7.78, -14.0, 7.76], ["Mo", -6.28, -12.45, 6.21], ["Mo", -4.68, -10.92, 4.62], ["Mo", -3.09, -9.33, 3.15], ["Mo", -1.56, -7.8, 1.56], ["Mo", -0.03, -6.27, 0.03], ["Mo", -3.09, -12.45, 6.21], ["Mo", -1.55, -10.91, 4.67], ["Mo", 0.01, -9.36, 3.11], ["Mo", 0.01, -12.48, 6.23], ["Mo", 1.57, -10.92, 4.67], ["Mo", -14.07, -4.64, 1.52], ["Mo", -10.92, -4.67, 1.44], ["Mo", -9.38, -3.14, 0.01], ["Mo", -12.48, -9.36, 6.23], ["Mo", -10.89, -7.81, 4.69], ["Mo", -9.41, -6.18, 3.11], ["Mo", -7.77, -4.66, 1.52], ["Mo", -6.22, -3.16, -0.03], ["Mo", -10.92, -10.91, 7.78], ["Mo", -9.35, -9.36, 6.23], ["Mo", -7.81, -7.79, 4.66], ["Mo", -6.26, -6.24, 3.1], ["Mo", -4.68, -4.7, 1.58], ["Mo", -3.12, -3.12, 0.0], ["Mo", -1.55, -1.56, -1.56], ["Mo", -9.37, -12.5, 9.33], ["Mo", -7.79, -10.91, 7.79], ["Mo", -6.23, -9.36, 6.25], ["Mo", -4.68, -7.79, 4.67], ["Mo", -3.13, -6.23, 3.11], ["Mo", -1.56, -4.68, 1.56], ["Mo", -0.02, -3.08, 0.02], ["Mo", -1.54, -7.79, 4.67], ["Mo", 0.0, -6.24, 3.12], ["Mo", -12.43, -3.17, 3.11], ["Mo", -12.49, -6.24, 6.18], ["Mo", -10.92, -4.67, 4.75], ["Mo", -7.76, -4.71, 4.69], ["Mo", -6.26, -3.15, 3.15], ["Mo", -4.73, -1.56, 1.56], ["Mo", -10.91, -14.03, 10.9], ["Pd", -7.81, -10.92, -4.7], ["Pd", -9.37, -15.58, -0.02], ["Pd", -4.68, -10.91, 1.55], ["Pd", -12.49, -6.24, 3.11], ["Pd", -9.39, -3.14, 3.14], ["Pd", -7.77, -1.52, 1.53]]}, "run_times": ["relaxations with the learned potential PET-MAD, and not DFT, 4 runs (200 atoms): 20 to 41 s each on 4 vCPUs (AMD EPYC).", "PBEsol test for moments, in VASP, 3 runs (200 atoms): 1,294 to 2,187 s each on 32 vCPUs (AMD EPYC, Intel Xeon).", "PBEsol relaxation, in VASP, 8 runs (200 atoms): 462 to 2,454 s each on 32 vCPUs (AMD EPYC, Intel Xeon).", "r²SCAN single point with optical matrix elements, in VASP, 6 runs (200 atoms): 2,181 to 4,516 s each on 32 vCPUs (AMD EPYC, Intel Xeon).", "PBEsol single point with optical matrix elements, in VASP, 6 runs (200 atoms): 1,168 to 2,115 s each on 32 vCPUs (AMD EPYC).", "LDA single point with optical matrix elements, in VASP, 6 runs (200 atoms): 1,130 to 2,623 s each on 32 vCPUs (AMD EPYC, Intel Xeon)."]}